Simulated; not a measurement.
{"formula": "Ag5(PO4)F2", "space_group": "Amm2", "property": "phonon spectrum", "method": {"name": "harmonic phonons by finite displacements in r²SCAN", "program": "Our DFT code for the forces and phonopy 4.13 for the interpolation, with our own scripts for the force constants and sums", "known_error": "In our tests of r²SCAN, 11 of 136 crystals with a measured structure had an imaginary mode, and in 7 crystals whose lowest mode was at 20i to 73i cm⁻¹, VASP's lay within 9 cm⁻¹ of it."}, "notes": ["The force constants are from frozen waves at 6 distinct wavevectors, on a superlattice that is at least 10 Å across.", "The LO–TO splitting is from Born charges and ε∞ found by perturbation theory in our DFT code with r²SCAN.", "The optical frequencies at Γ are without the shift of the longitudinal modes.", "The zone's boundary is listed only where a wave doubles the cell.", "The dispersion's lines are in the reciprocal axes of the conventional cell, and run from Γ up to the wave that doubles the primitive cell. A point with * is interpolated, which is least sure for the lowest branches, and can make a real mode imaginary. At ζ = 0 the longitudinal modes have their shift for that direction. A mode with * that lies below the lowest calculated one may be the interpolation's own error.", "A negative frequency is an imaginary one.", "Wavevectors q are in the reciprocal axes of the conventional cell. After ≡ comes the shortest equivalent one.", "The remaining notes are on the crystal's structure and ground state.", "r²SCAN puts Cu's and Ag's filled d levels too high, so such a compound's gap is typically 0.8 to 1.5 eV too narrow, and can close."], "caution": "Some of these results are doubtful; see the notes after them.", "values": {"has_imaginary_modes": true, "most_imaginary_frequency_cm-1": -15, "most_imaginary_at": "q = (1/2, 0, 0)", "highest_frequency_cm-1": 1021, "optical_frequencies_at_gamma_cm-1": [8, 22, 34, 47, 55, 59, 63, 75, 82, 88, 99, 103, 114, 119, 129, 149, 177, 196, 208, 211, 233, 281, 286, 315, 381, 419, 511, 541, 546, 927, 969, 971, 980], "highest_longitudinal_frequency_at_gamma_cm-1": 1021, "frequencies_at_zone_boundary_cm-1": {"q = (1/2, 0, 0)": [-15, 16, 30, 31, 34, 39, 59, 60, 65, 71, 78, 80, 90, 107, 115, 137, 146, 154, 158, 179, 202, 203, 210, 236, 247, 281, 314, 383, 425, 511, 550, 555, 927, 968, 983, 1014], "q = (0, 1/2, 1/2)": [0, 22, 38, 42, 43, 48, 49, 56, 62, 75, 75, 77, 85, 97, 103, 134, 140, 140, 154, 162, 174, 212, 236, 253, 257, 268, 316, 393, 418, 515, 537, 555, 927, 968, 981, 1012], "q = (0, 0, 1) ≡ (0, 1, 0)": [10, 26, 28, 34, 39, 46, 47, 58, 60, 61, 63, 80, 90, 104, 106, 109, 135, 149, 157, 181, 181, 195, 208, 223, 262, 285, 316, 404, 436, 518, 536, 548, 926, 968, 983, 1010], "q = (1/2, 0, 1) ≡ (1/2, 1, 0)": [13, 26, 33, 43, 45, 46, 51, 58, 63, 73, 80, 99, 107, 113, 124, 127, 145, 146, 150, 157, 171, 177, 206, 231, 236, 269, 292, 408, 442, 517, 538, 556, 926, 972, 982, 1006], "q = (1/2, 1/2, 1/2)": [21, 29, 41, 41, 46, 47, 52, 57, 61, 72, 75, 98, 98, 105, 131, 137, 146, 150, 151, 155, 196, 201, 218, 242, 251, 253, 280, 394, 422, 514, 540, 562, 928, 974, 981, 1004]}, "dispersion_cm-1": {"(ζ, 0, 0)": {"ζ = 0": [0, 0, 0, 8, 22, 34, 47, 55, 59, 63, 77, 82, 91, 99, 103, 114, 119, 129, 149, 177, 208, 211, 233, 235, 281, 306, 326, 381, 419, 511, 546, 548, 927, 969, 980, 1017], "ζ = 1/4*": [-16, 12, 14, 30, 34, 45, 56, 58, 62, 65, 76, 85, 88, 101, 112, 117, 131, 138, 154, 171, 206, 209, 225, 236, 281, 286, 315, 382, 422, 511, 549, 552, 927, 969, 982, 1016], "ζ = 1/2": [-15, 16, 30, 31, 34, 39, 59, 60, 65, 71, 78, 80, 90, 107, 115, 137, 146, 154, 158, 179, 202, 203, 210, 236, 247, 281, 314, 383, 425, 511, 550, 555, 927, 968, 983, 1014]}, "(0, ζ, 0)": {"ζ = 0": [0, 0, 0, 8, 24, 34, 47, 55, 59, 63, 75, 82, 88, 100, 103, 114, 129, 144, 177, 192, 196, 211, 213, 233, 281, 286, 315, 381, 419, 523, 541, 546, 927, 971, 980, 1005], "ζ = 1/2*": [-23, 29, 29, 36, 42, 51, 52, 55, 58, 63, 63, 72, 85, 89, 112, 119, 124, 163, 172, 179, 185, 195, 213, 228, 272, 283, 315, 395, 428, 521, 538, 547, 926, 970, 981, 1008], "ζ = 1": [10, 26, 28, 34, 39, 46, 47, 58, 60, 61, 63, 80, 90, 104, 106, 109, 135, 149, 157, 181, 181, 195, 208, 223, 262, 285, 316, 404, 436, 518, 536, 548, 926, 968, 983, 1010]}, "(0, 0, ζ)": {"ζ = 0": [0, 0, 0, 8, 22, 34, 47, 55, 59, 63, 75, 83, 88, 99, 103, 117, 119, 131, 149, 186, 196, 208, 233, 265, 281, 286, 315, 381, 419, 511, 541, 558, 928, 969, 971, 1021], "ζ = 1/2*": [12, 22, 29, 37, 45, 48, 54, 56, 61, 70, 70, 88, 92, 92, 105, 118, 147, 156, 159, 162, 169, 203, 235, 253, 257, 268, 316, 393, 420, 512, 537, 555, 928, 968, 986, 1007], "ζ = 1": [10, 26, 28, 34, 39, 46, 47, 58, 60, 61, 63, 80, 90, 104, 106, 109, 135, 149, 157, 181, 181, 195, 208, 223, 262, 285, 316, 404, 436, 518, 536, 548, 926, 968, 983, 1010]}}, "density_of_states": {"bin_width_cm-1": 100, "percent_of_modes": [36, 23, 14, 4, 3, 8, 0, 0, 0, 9, 2], "percent_imaginary": 0.6}, "mean_frequency_cm-1": null, "zero_point_energy_meV_per_atom": null, "vibrational_entropy_J_per_K_mol_atoms": null, "isochoric_heat_capacity_J_per_K_mol_atoms": null}, "structure": {"cell": {"a": 6.813, "b": 8.849, "c": 5.519}, "sites": [["Ag", "2a", 0, 0, 0], ["Ag", "8f", 0.2594, 0.1649, 0.3934], ["P", "2b", 0.5, 0, 0.8863], ["O", "4c", 0.3182, 0, 0.0546], ["O", "4e", 0.5, 0.1438, 0.7273], ["F", "4d", 0, 0.1886, 0.6669]], "relaxed_in": "r²SCAN", "starting_structure": "a calculated one, made by putting other elements into a structure from the Materials Project or the Crystallography Open Database and relaxing it with the learned potential PET-OMat"}, "ground_state": {"method": "r²SCAN", "program": "our DFT code", "energy_above_hull_meV_per_atom": 22, "magnetic_order": "none"}, "notes_on_the_results": {"notes": ["There are imaginary modes at 2 of the 6 wavevectors that were calculated. The lowest calculated mode is 15i cm⁻¹ at q = (1/2, 0, 0). It has 78% of its kinetic energy on Ag and 15% on O, and moves the atoms mostly along b. O moves furthest. So the crystal would probably distort at 0 K, unless zero-point motion prevents it. Heat can make such a structure stable, which harmonic phonons can't show.", "The sums over the modes don't count as values, since they need every mode to be real. With every imaginary mode, which is 0.6% of all, taken as a real one of the same size, the sums over the zone give a mean frequency of 268 cm⁻¹, a zero-point energy of 49.8 meV per atom, and at 298 K an entropy of 35.3 and a heat capacity of 20.8 J/(K·mol of atoms). The lowest gap in the spectrum runs from 326 to 381 cm⁻¹.", "The remaining notes are on the crystal's structure and ground state.", "The crystal's relaxation moved far from the starting structure."]}, "run_times": {"this_property": ["Our DFT code, r²SCAN single point (12 atoms, 384 k-points): 47 s on 4 vCPUs (AMD EPYC).", "Our DFT code, r²SCAN single point, 92 runs: from 17 s (12 atoms, 384 k-points) to 57 s (24 atoms, 192 k-points) on 16 vCPUs (AMD EPYC), summing to 61 min.", "Our DFT code, r²SCAN DFPT permittivity and Born charges with their ground state (12 atoms, 240 k-points, further k-points of its own for the field's response): 4.5 min on 4 vCPUs (Intel Xeon 6975P-C).", "phonopy, phonon spectrum and thermal properties from given force constants (12 atoms): 5 s on 4 vCPUs (Intel Xeon).", "phonopy, phonon density of states from given force constants (12 atoms): 2 s on 4 vCPUs (Intel Xeon).", "phonopy, phonon dispersion from given force constants (12 atoms): 1 s on 4 vCPUs (Intel Xeon).", "Together these used 17 vCPU-hours."]}}